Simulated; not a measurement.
{"formula": "Ca3Si2P4", "space_group": "P2_1/c", "property": "lattice thermal conductivity", "of": {"temperature_K": 300}, "method": {"name": "the phonons' Boltzmann equation with three-phonon, four-phonon and isotope scattering, and wave-like tunnelling between branches, on forces from r²SCAN", "program": "The DFT code, phono3py 4.13 and FourPhonon 1.3, with our own scripts for the force constants", "known_error": "In our test of r²SCAN near 300 K on 44 crystals that are bonded in three dimensions, it lay typically 13% above single crystals' measured values and 50% above polycrystals', and one in ten was off by a factor of 2."}, "notes": ["The crystal is taken as perfectly ordered, and any mixing of its elements on one kind of site, as in a solid solution, would usually lower the conductivity, and greatly if their masses differ widely.", "The conductivity is a mean over directions, for the perfect lattice as it is at 0 K, whether or not that survives to this temperature.", "The force constants were fitted to the forces in 70 randomly displaced supercells, with Born charges found by perturbation theory with r²SCAN.", "The strongest bonds set the cubic forces' share, which says little of a loosely held atom.", "The carriers' medians are weighted by the heat that each mode carries, and that of the free path needn't be the product of the other two. These medians follow whichever modes still carry the heat, so more scattering can raise them.", "Branches are counted from the lowest at each wavevector.", "The phonons' mesh has 147 wavevectors, and a listed mode's share of the heat is that of all its equivalent wavevectors together. The modes nearest Γ also stand for the longer waves that the mesh misses, so their shares, and those of the lowest frequencies, depend on the mesh.", "Tunnelling between branches is in the conductivity, and is left out of the shares of the heat and of the medians.", "An element's sites are numbered in the order in which the structure lists them.", "Wavevectors q are in the reciprocal axes of the conventional cell.", "The remaining notes are on the crystal's structure and ground state.", "The gap in r²SCAN is typically 20 to 30% too narrow, by our tests."], "structure": {"cell": {"a": 7.092, "b": 17.241, "c": 6.931, "beta": 111.77}, "sites": [["Ca", "4e", 0.2168, 0.1837, 0.012], ["Ca", "4e", 0.256, 0.0623, 0.5117], ["Ca", "4e", 0.2613, 0.5581, 0.5046], ["Si", "4e", 0.212, 0.6282, 0.0287], ["Si", "4e", 0.316, 0.7416, 0.9145], ["P", "4e", 0.0102, 0.5615, 0.7563], ["P", "4e", 0.0453, 0.686, 0.2216], ["P", "4e", 0.4927, 0.5681, 0.2389], ["P", "4e", 0.4992, 0.6994, 0.7234]], "relaxed_in": "r²SCAN", "starting_structure": "a calculated one from the Materials Project"}, "values": {"conductivity_W_per_m_K": 6.2, "conductivity_by_axis_W_per_m_K": {"a": 6.1, "b": 5.6, "c": 7.2}, "principal_conductivities_W_per_m_K": [5.6, 6.0, 7.2], "isotopically_pure_conductivity_W_per_m_K": 6.3, "conductivity_in_100_nm_grains_W_per_m_K": 3.8, "conductivity_by_axis_within_one_100_nm_grain_W_per_m_K": {"a": 3.8, "b": 3.3, "c": 4.4}, "frequency_below_which_heat_is_carried_in_100_nm_grains_cm-1": {"50%": 85, "90%": 174}, "percent_of_heat_by_the_lowest_three_branches_in_100_nm_grains": 45, "lattice_thermal_diffusivity_mm2_per_s": 3.8, "isochoric_heat_capacity_MJ_per_m3_K": 1.66, "heat_carriers": {"median_free_path_nm": 50, "median_speed_km_per_s": 3.6, "median_lifetime_ps": 13, "percent_of_heat_capacity_that_carries_half_the_heat": 0.86}, "frequency_below_which_heat_is_carried_cm-1": {"50%": 66, "90%": 148}, "percent_of_heat_by_frequency_cm-1": {"0 to 40": 21, "40 to 60": 24, "60 to 80": 18, "80 to 100": 14, "100 to 120": 8, "120 to 140": 4, "140 to 160": 3, "160 to 180": 3, "180 to 200": 2, "over 200": 4}, "percent_of_heat_by_branch": {"1": 29, "2": 16, "3": 16, "4": 6, "5": 8, "6": 4, "7 to 108": 21}, "modes_that_carry_the_most_heat": [{"branch": 3, "at": "q = (0, 0, 1/7)", "equivalent_wavevectors": 2, "frequency_cm-1": 50, "speed_km_per_s": 6.6, "lifetime_ps": 42, "percent_of_heat": 4.2}, {"branch": 1, "at": "q = (0, 1/3, 1/7)", "equivalent_wavevectors": 4, "frequency_cm-1": 36, "speed_km_per_s": 3.5, "lifetime_ps": 84, "percent_of_heat": 4.2}, {"branch": 1, "at": "q = (1/7, 1/3, 0)", "equivalent_wavevectors": 4, "frequency_cm-1": 36, "speed_km_per_s": 3.6, "lifetime_ps": 78, "percent_of_heat": 3.9}, {"branch": 1, "at": "q = (0, 1/3, 0)", "equivalent_wavevectors": 2, "frequency_cm-1": 25, "speed_km_per_s": 3.9, "lifetime_ps": 110, "percent_of_heat": 3.8}, {"branch": 2, "at": "q = (1/7, 0, −1/7)", "equivalent_wavevectors": 2, "frequency_cm-1": 32, "speed_km_per_s": 3.7, "lifetime_ps": 96, "percent_of_heat": 3.1}, {"branch": 3, "at": "q = (1/7, 0, 0)", "equivalent_wavevectors": 2, "frequency_cm-1": 47, "speed_km_per_s": 6.4, "lifetime_ps": 32, "percent_of_heat": 3.0}, {"branch": 1, "at": "q = (1/7, 0, −1/7)", "equivalent_wavevectors": 2, "frequency_cm-1": 31, "speed_km_per_s": 3.5, "lifetime_ps": 82, "percent_of_heat": 2.4}, {"branch": 3, "at": "q = (0, 1/3, 0)", "equivalent_wavevectors": 2, "frequency_cm-1": 43, "speed_km_per_s": 6.5, "lifetime_ps": 24, "percent_of_heat": 2.2}], "heat_capacity_weighted_anharmonic_linewidth_percent_of_frequency": 0.81, "cubic_forces_at_classical_thermal_displacements_percent_of_harmonic": 18, "four_phonon_percent_of_heat_carrying_phonons_scattering": 4, "tunnelling_percent_of_conductivity": 7}, "ground_state": {"method": "r²SCAN", "program": "dft", "energy_above_hull_meV_per_atom": 0, "magnetic_order": "none"}, "notes_on_the_results": {"notes": ["The direction of the lowest principal value lies along b.", "The conductivity would be 5% higher without four-phonon scattering, and unchanged in the relaxation-time approximation.", "Our own correction for the longest sound waves, which phono3py's mesh samples poorly, gives 15% of the conductivity.", "The grains' walls are taken to scatter every phonon. The conductivity in grains includes 0.45 W/(m K) of tunnelling, which was calculated again with the walls' scattering added to the modes' widths. The values by axis within one grain include tunnelling.", "Tunnelling isn't calculated again for the mean values without four-phonon scattering and with one isotope of each element, but is held at 0.45 W/(m K).", "By the fitted force constants, the lowest optical mode at Γ is 70 cm⁻¹, with 41% of its kinetic energy on P (19% on P4 and 15% on P2), 34% on Ca (25% on Ca1) and 25% on Si (16% on Si2); and the lowest mode of the waves that double the cell, at q = (0, 1/2, 0), is 37 cm⁻¹, with 41% of its kinetic energy on Ca (14% on Ca1 and 13% on Ca2), 41% on P (10% on P4 and 10% on P1) and 18% on Si. Under 40 cm⁻¹ the fit can be off by tens of cm⁻¹, and can hide a weak instability. A mode can be low because its atoms are heavy, so these shares needn't show which atom is held most loosely.", "A separate calculation of its harmonic spectrum, by frozen waves, found no imaginary mode at its own wavevectors."]}, "run_times": {"this_property": ["Drawing of randomly displaced supercells: 4 s on 4 vCPUs (Intel Xeon).", "r²SCAN single point, 74 runs: from 10 s (108 atoms, 3 k-points) to 1.8 min (180 atoms, 2×2×2 k-mesh) on 16 vCPUs, summing to 38 min.", "r²SCAN DFPT permittivity and Born charges with their ground state (36 atoms, 30 k-points, further k-points of its own for the field's response): 3.0 min on 16 vCPUs (AMD EPYC).", "phono3py and FourPhonon, phonon Boltzmann transport with three-phonon scattering and randomly sampled four-phonon processes, after a fit of force constants to given forces (36 atoms, 147 three-phonon q-points): 17 min on 16 vCPUs (AMD EPYC).", "Together these used 15 vCPU-hours."]}}